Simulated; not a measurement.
{"formula": "RbGe3As3", "space_group": "Pnma", "property": "point defect", "of": {"defect": "O on As's site", "site": ["As", "4c", 0.1156, 0.25, 0.4164]}, "method": {"name": "r²SCAN+rVV10 supercell at one k-point, searched from several starting structures in PBEsol, corrected for its size, and set against HSE06's band edges", "program": "VASP 6.6.1, with our DFT code for the band edges and the permittivity, and pydefect 0.10.1 for the correction"}, "notes": ["Charges from +1 to −1 were calculated, in a supercell of 84 atoms whose images lie 10.0 Å apart. There, at one mean-value k-point, away from Γ, VASP relaxed 14 defect structures with PBEsol, and then, with r²SCAN+rVV10, the best at each charge that the defect held. A relaxation stops, often at its first step in the second functional, once it is predicted to gain under 4 meV more in the first or 8 meV in the second, and that gain is counted. One that runs out of steps may have up to 50 meV left. The size correction (after Kumagai and Oba) uses a static permittivity of 9.3 to 14.5 by axis. Of three sites it is on the one that is lowest at a charge of +1, by 0.37 and 0.41 eV in PBEsol. Its other charges were started only there, and on another site its levels may differ.", "O₂ is taken as no richer than at 1000 K and 1 bar, and all else is at 0 K.", "Only the nearest neighbours are listed, so longer bonds may be left out."], "caution": "The crystal's structure or ground state is in some doubt; see the notes after the results.", "values": {"host_band_gap_eV": 1.22, "stable_charges": [1, -1], "further_charges_may_be_stable": true, "transition_levels": [{"charges": "+1/-1", "above_valence_band_eV": 0.57, "below_conduction_band_eV": 0.65}], "formation_energy_with_fermi_level_at_valence_band_top_eV": {"+1": 1.1, "0": 1.67, "-1": 2.23}, "formation_energy_with_fermi_level_in_mid_gap_eV": 1.62, "growth_for_these_energies": {"favours_the_defect": "most", "chemical_potentials_from_elements_at_0_K_eV": {"O": -3.0, "As": -0.15}, "in_equilibrium_with": ["elemental Ge", "solid Rb₂Ge₄O₇ (structure by analogy)", "solid Rb₂GeO₃ (structure by analogy)"]}, "capture_of_a_carrier": {"charge_before": 1, "captures": "electron", "zero_phonon_line_eV": 0.65, "relaxation_energy_eV": 0.16, "mean_phonon_energy_meV": 17, "huang_rhys_factor": 9.8, "classical_barrier_to_nonradiative_capture_eV": 0.37, "emission_peak_if_radiative_eV": 0.49, "emission_width_at_300_K_eV": 0.22}}, "structure": {"cell": {"a": 9.999, "b": 3.823, "c": 19.118}, "sites": [["Rb", "4c", 0.2265, 0.25, 0.0424], ["Ge", "4c", 0.0181, 0.25, 0.6336], ["Ge", "4c", 0.311, 0.25, 0.342], ["Ge", "4c", 0.4117, 0.25, 0.7446], ["As", "4c", 0.0409, 0.25, 0.8663], ["As", "4c", 0.1156, 0.25, 0.4164], ["As", "4c", 0.2406, 0.25, 0.2209]], "relaxed_in": "r²SCAN+rVV10", "starting_structure": "a calculated one from the Materials Project"}, "ground_state": {"method": "r²SCAN+rVV10", "program": "our DFT code", "energy_above_hull_meV_per_atom": 0, "magnetic_order": "none"}, "notes_on_the_results": {"notes": ["Aligned by the mean electrostatic potential, HSE06's valence-band top lies 0.09 eV below r²SCAN+rVV10's, and its conduction-band bottom 0.19 eV above r²SCAN+rVV10's, whose gap is 0.94 eV with the supercell's settings. Unless it is said below, a deep level stays put while those edges move, so its depth changes by that edge's shift.", "The level (+1/−1) takes more than one electron at once, but there the charge 0 lies 0.00 eV higher, so near that a negative U isn't shown.", "At a charge of +1, it has 2 Ge at 1.83 to 1.94 Å, where As had 3 Ge at 2.42 to 2.52 Å (of which 1 Ge is now 3.51 Å away), and lies 0.8 Å off the site. At a charge of −1, it has 2 Ge at 1.90 Å, where As had 3 Ge at 2.42 to 2.52 Å (of which 1 Ge is now 2.81 Å away), and lies 0.9 Å off the site.", "At a charge of +1 the defect can capture an electron from the conduction-band bottom, which frees 0.65 eV. The atoms then move, by 4.0 amu^½ Å in mass-weighted distance, and give 0.16 eV to phonons, so the emission peaks at 0.49 eV. By the forces that set off that motion, the phonons' mean energy is 17 meV, and so the Huang–Rhys factor is 9.8. That makes the band 0.12 eV wide at half its height in the cold, and 0.22 eV at 300 K. The two states' parabolas cross 0.37 eV up, which is the classical barrier to capture without light. Any error in HSE06's gap passes into these energies. This capture is at the level (+1/0), 0.57 eV above the valence-band top and 0.65 eV below the conduction-band bottom. That isn't among the levels above, since the state at a charge of 0 misses being stable by 0.00 eV where it comes nearest. In that state, with one unpaired electron and 42% of the atoms' spin on one Ge, it has 2 Ge at 1.84 to 1.95 Å, where As had 3 Ge at 2.42 to 2.52 Å (of which 1 Ge is now 3.45 Å away), and lies 0.9 Å off the site, and one Ge atom has moved 0.7 Å towards the defect's site. Stiff modes rule the phonons' mean energy, so the Huang–Rhys factor is a lower bound. In our tests in GaN, this method's emission peaks were 0.15 to 0.9 eV too low.", "The remaining notes are on the crystal's structure and ground state.", "At its size, the gap in r²SCAN+rVV10 is typically 20 to 40% too narrow, by our tests, and can be under half the real one."], "on_the_method": {"known_error": "Twenty donors' levels were 0.15 eV from measured ones on average, but the seven deeper than 0.1 eV were 0.4 off and the worst 1.4; formation energies were 0.5 eV off for Schottky and Frenkel pairs, nearly all in halides, and a like calculation of neutral oxygen vacancies was 0.8 eV off."}}, "run_times": {"this_property": ["Our DFT code, r²SCAN single point (28 atoms, 12 k-points): 31 s on 4 vCPUs (Intel Xeon Platinum 8488C).", "Our DFT code, r²SCAN single point (28 atoms, 72 k-points): 12 s on 16 vCPUs (AMD EPYC).", "Our DFT code, r²SCAN single point with band energies, 2 runs (28 atoms): 16 s (32 k-points, bands at 4 k-points) and 25 s (12 k-points, bands at 46 k-points) on 16 vCPUs (AMD EPYC).", "Our DFT code, r²SCAN single point with band energies, 2 runs (28 atoms, 12 k-points): 27 s (bands at 15 k-points) and 34 s (bands at 7 k-points) on 4 vCPUs (Intel Xeon 6975P-C).", "Our DFT code, HSE06 single point with band energies (28 atoms, 18 k-points, bands at 4 k-points): 6.1 min on 32 vCPUs (AMD EPYC).", "Our DFT code, r²SCAN DFPT Γ-point phonons, permittivity and Born charges with their ground state (28 atoms, 32 k-points, 216-point k-mesh for the density and further k-points of its own for the field's response): 5.0 min on 32 vCPUs (AMD EPYC).", "pydefect, finite-size charge corrections, 13 runs: 2 to 4 s each on 4 vCPUs (AMD EPYC), summing to 38 s.", "Its runs, timed or not, include those on the perfect crystal, and any on an element, but not those behind its hull of competing phases."]}}